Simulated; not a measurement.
{"film": "amorphous Ga–Zn oxide (Ga:Zn = 1:1)", "defect": "one added H", "method": "Plane-wave PAW DFT in VASP 6.6.1, with the potentials In_d, Ga_d_GW, Zn, O and H, at 450 eV, in a periodic amorphous cell of about 72 metal atoms, made self-consistent at the one k-point (¼, ¼, ¼). Each run begins with a rough one in PBEsol, which in a charged cell gives a BRMIX warning, as it starts from neutral atoms. Every run is a single point at a structure that r²SCAN relaxed in our DFT code, in a cell that a learned potential had quenched. A defect's structure is a minimum from a search about one site. It needn't be the lowest there, nor its charge the stable one. The cell has one defect for about 100 O, and a uniform background cancels any charge. Its O are matched to the perfect film's by the least movement, which also names any vacant site, and a distance from the defect is from the nearest of that site and its H. r²SCAN and LAK are meta-GGAs, and HSE06 is a screened hybrid. A quadrupole coupling, as NMR sees it, is C_Q = eQV_zz/h, where V_zz is the largest principal value in size of the electric field gradient at the nucleus, with the atoms at rest and no spin. η is that tensor's asymmetry, from 0 to 1, and near 1 the sign of C_Q means little. Q is 2.85783 for ²H, −25.58 for ¹⁷O, 772 for ¹¹⁵In, 107 for ⁷¹Ga and 122 for ⁶⁷Zn, in mb (Pyykkö, Mol. Phys. 116, 1328, 2018), the last good to 8%. The cores are frozen, so their polarisation is left out. The atoms described are any H, any hydroxyl's O, the nearest metal to any H on metal and, where electrons are trapped, the nearby metal or pair of metals whose spheres gain most s electrons in r²SCAN. Beside an H, those must also match the metals that hold the electrons in our DFT code. If that leaves no O or no metal, the most changed one is added, which is that within 4 Å whose 1s level the defect moves most, up or down. In, Ga and Zn count as bonded to O within 2.65, 2.35 and 2.5 Å, and to H within 2.45, 2.2 and 2.25, and H to O within 1.3.", "film's_making": "The film is modelled by 8 cubic, periodic and stoichiometric cells of 162 atoms, with no surface and no hydrogen of their own. A learned potential cooled each from a melt, at 10 K/ps from 1,900 to 700 K, at no pressure. r²SCAN relaxed the cells to zero pressure, though a cube keeps a shear stress of about 1 GPa, and aged them: it put a vacancy (neutral, and +2) or a proton at each O, or a hydride beside each metal atom, relaxed, undid that and relaxed again, and kept any form that was over 0.04 eV lower with no O–O or metal–metal bond. A wider search can still find lower ones. A sputtered or ALD film isn't made so, and its structure may differ.", "known_errors": "Against PySCF's r²SCAN with all electrons in 11 small molecules, the gradients at In, Ga and Zn were on average 10 to 12% too small with the usual potentials, and 2 to 4% with semicore ones, which free the next s and p shells. With either they were about 4% too small at O, and 3% too large at H. In four cells of amorphous InGaZnO₄, semicore potentials raised In's by 10%, Ga's by 9% and Zn's by 4%. No value here is corrected for that. In five defects' cells with the usual potentials, a cutoff of 600 eV or four k-points moved an element's in r²SCAN by under 1% on average. No larger cell was tried, and no second code has repeated a film.", "lab_check": "Against seven measured couplings of Zn, Ga and O in crystalline oxides and hydroxides, r²SCAN's median miss was 20%, which misses our bar of 15%, LAK's 20% and HSE06's 18%. r²SCAN's were 20 to 26% too small at three Ga, 43% at the one Zn, and up to 17% too large at three O. With semicore potentials, which we tried afterwards, its median miss was 18%. We found none at In or H, or in a film.", "series": "Quadrupole couplings: added H atoms in amorphous Ga–Zn oxide (Ga:Zn = 1:1)", "cell": {"name": "cell 6, site 87", "atoms_with_no_defect": "Ga36 Zn36 O90", "side_Å": 12.66, "film's_density_g/cm³": 5.17}, "charge": "−1", "hydrogen_is": "a hydroxyl", "atoms_within_4_Å_of_the_defect_or_described_below,_by_their_numbers_in_this_cell,_xyz_in_Å": "H 162: 0.00 0.00 0.00; O 153: -0.27 -0.78 0.54; O 161: 0.81 1.50 -0.50; Zn 42: 0.17 -0.19 2.39; Ga 10: -1.53 -1.97 -0.19; Ga 1: -0.66 2.09 -1.40; Zn 62: 2.42 -0.82 -0.52; O 157: -1.17 0.64 -2.51; O 110: -0.87 -2.06 -1.88; Ga 5: 0.06 -0.73 -2.83; O 81: -2.10 2.03 -0.26; O 147: -1.53 0.87 2.46; Zn 53: 1.16 2.54 1.26; O 87: 1.79 -0.89 -2.39; O 131: 1.64 1.15 2.62; Ga 17: -1.92 2.44 1.53; O 124: -3.22 -1.26 -0.37; Zn 55: -3.44 0.67 -0.41; Zn 49: 2.63 2.19 -1.12; O 77: 3.64 0.66 -0.54; O 99: -1.79 -3.19 1.15; Ga 2: 2.34 -3.06 0.37; O 107: -0.50 3.56 1.54; O 134: 0.33 -1.70 3.52", "about_this_form": ["Its H is bonded as at charge +1, and metals nearby trap the two further electrons. Except in Ga-rich films with no In, such forms nearly always lie over their site's form at +1 in HSE06, even with the Fermi level at the conduction edge."], "nuclei": [{"nucleus": "²H of atom 162", "is": "a hydroxyl's H", "neighbours_(and_how_many_O_each_metal_has)": "nearest O at 0.985 and 1.78 Å; its O has Ga at 1.88 Å (4 O), Zn at 1.99 Å (4 O)", "C_Q_MHz": {"r²SCAN": 0.23, "LAK": 0.229, "HSE06": 0.231}, "η": {"r²SCAN": 0.07, "LAK": 0.08, "HSE06": 0.07}}, {"nucleus": "¹⁷O of atom 153", "is": "a hydroxyl's O", "neighbours_(and_how_many_O_each_metal_has)": "Ga at 1.88 Å (4 O), Zn at 1.99 Å (4 O); H at 0.985 Å", "from_the_defect_Å": 0.99, "in_the_perfect_film": "Ga at 1.82 Å (4 O), Zn at 1.92 Å (4 O), Zn at 2.00 Å (4 O)", "moved_from_there_Å": 1.89, "in_the_perfect_film_in_r²SCAN": {"C_Q_MHz": 5.41, "η": 0.85}, "C_Q_MHz": {"r²SCAN": 6.62, "LAK": 6.51, "HSE06": 6.75}, "η": {"r²SCAN": 0.76, "LAK": 0.84, "HSE06": 0.75}}, {"nucleus": "⁷¹Ga of atom 2", "is": "a metal with a share of the trapped electrons", "neighbours": "O at 1.94, 1.94 and 1.96 Å; nearest metal Zn at 2.41 Å", "from_the_defect_Å": 3.87, "in_the_perfect_film": "O at 1.82, 1.86, 1.89 and 1.90 Å; nearest metal Zn at 3.12 Å", "moved_from_there_Å": 0.34, "s_electrons_gained_in_r²SCAN": 0.15, "in_the_perfect_film_in_r²SCAN": {"C_Q_MHz": -13.6, "η": 0.59}, "C_Q_MHz": {"r²SCAN": -25.2, "LAK": -26.3, "HSE06": -26.5}, "η": {"r²SCAN": 0.72, "LAK": 0.69, "HSE06": 0.7}}, {"nucleus": "⁶⁷Zn of atom 62", "is": "a metal with a share of the trapped electrons", "neighbours": "O at 1.91 and 1.97 Å; nearest metal Ga at 2.41 Å", "from_the_defect_Å": 2.61, "in_the_perfect_film": "O at 1.92, 1.93, 1.94 and 2.07 Å; nearest metal Zn at 2.78 Å", "moved_from_there_Å": 0.74, "s_electrons_gained_in_r²SCAN": 0.1, "in_the_perfect_film_in_r²SCAN": {"C_Q_MHz": 23.0, "η": 0.36}, "C_Q_MHz": {"r²SCAN": 44.4, "LAK": 45.1, "HSE06": 45.3}, "η": {"r²SCAN": 0.39, "LAK": 0.4, "HSE06": 0.43}}], "other_atoms_within_4_Å": {"columns": "the atom (and its neighbours), its distance from the defect in Å, C_Q in MHz in the perfect film in r²SCAN, the same here in r²SCAN, LAK and HSE06, and η here in r²SCAN", "rows": ["O 161 (GaZn2, was GaZn3) 1.78 -3.34 -2.71 -2.58 -2.86 0.54", "Zn 42 (4 O) 2.40 13.8 16.0 16.3 16.4 0.94", "Ga 10 (4 O) 2.50 27.1 18.3 18.3 18.9 0.99", "Ga 1 (4 O) 2.60 18.5 18.8 19.0 19.7 0.40", "O 157 (Ga3) 2.84 5.91 5.96 5.64 6.13 0.37", "O 110 (Ga3) 2.92 5.59 5.37 4.94 5.60 0.48", "Ga 5 (4 O) 2.93 -19.6 -19.5 -19.6 -20.4 0.75", "O 81 (Ga2Zn) 2.93 4.23 4.85 4.49 5.04 0.65", "O 147 (Ga2Zn) 3.02 5.58 4.52 4.31 4.65 0.16", "Zn 53 (4 O) 3.06 19.2 16.6 17.0 16.9 0.76", "O 87 (GaZn2) 3.11 4.50 4.23 3.93 4.37 0.94", "O 131 (GaZn3) 3.30 1.56 -1.61 -1.50 -1.60 0.85", "Ga 17 (4 O) 3.46 9.1 -9.1 -9.2 -9.5 0.56", "O 124 (Ga2Zn) 3.48 5.63 5.34 4.95 5.54 0.78", "Zn 55 (4 O) 3.53 26.3 24.4 24.7 24.6 0.08", "Zn 49 (4 O) 3.60 21.1 -16.2 -16.4 -16.9 0.89", "O 77 (GaZn2) 3.73 4.95 5.09 4.69 5.30 0.58", "O 99 (Ga2Zn) 3.83 4.96 5.72 5.38 5.90 0.44", "O 107 (Ga2Zn) 3.91 5.00 5.24 4.84 5.47 0.58", "O 134 (GaZn2) 3.92 5.24 5.14 4.75 5.34 0.52"]}, "run_times": ["r²SCAN ground state, with core levels and field gradients, in VASP, 2 runs (162 to 163 atoms): 504 to 529 s each on 16 vCPUs (AMD EPYC).", "LAK ground state, with core levels and field gradients, in VASP (163 atoms): 841 s on 16 vCPUs (AMD EPYC).", "HSE06 ground state, with core levels and field gradients, in VASP (163 atoms): 2,742 s on 16 vCPUs (Intel Xeon)."]}